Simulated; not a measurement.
{"formula": "InGaN2", "space_group": "Pmc2_1", "property": "Seebeck coefficient against doping and temperature", "of": {"carriers": "electrons"}, "method": {"name": "Boltzmann equation at a constant relaxation time, on r²SCAN's bands with spin–orbit coupling", "program": "The DFT code and BoltzTraP2 26.3.1", "known_error": "In our tests on 18 doped crystals with gaps under 1 eV in r²SCAN, it missed 76 measured coefficients by 24 μV/K in the median, and nine in ten by under 100."}, "notes": ["BoltzTraP2 interpolated the bands from 189 k-points that symmetry leaves distinct, and misses further points near the edges by about 1 meV.", "Each mass is that of one parabolic band with as many electrons and the same conductivity or Seebeck coefficient. Those are of the electrons alone, and count the undoped crystal's own among them.", "The values without an axis are for grains of all orientations side by side.", "While one sign of carrier conducts, the coefficient depends on how the relaxation time changes with energy, and not on its length. The second set of values has scattering in proportion to the density of states, which in doped crystals missed measurements by more, nearly always falling short, and sometimes had the wrong sign.", "The highest power factor is sought among the dopings of 10¹⁷ to 10²¹ per cm³ that give the coefficient the carriers' own sign, and leave the Fermi level within 0.5 eV of the gap.", "Doping only moves the Fermi level in the static crystal's bands, which is crude at 10²¹ per cm³. Phonon drag and polarons are left out, and whether the crystal can be so doped or so heated isn't calculated."], "caution": "Some of these results are doubtful; see the notes after them.", "structure": {"cell": {"a": 3.344, "b": 5.855, "c": 5.452}, "sites": [["In", "2a", 0, 0.1736, 0], ["Ga", "2b", 0.5, 0.3394, 0.499], ["N", "2a", 0, 0.1838, 0.6014], ["N", "2b", 0.5, 0.3573, 0.1423]], "relaxed_in": "r²SCAN", "starting_structure": "an ordered model of a disordered alloy, made by putting other elements into a structure from the Materials Project or the Crystallography Open Database and relaxing it with the learned potential PET-OMat"}, "values": {"net_doping_per_cm3": [1e+18, 1e+19, 1e+20, 1e+21], "seebeck_coefficient_microvolt_per_K": {"300 K": [-208, -70, null, null], "600 K": [-299, -129, null, null], "900 K": [-352, -177, -63, null]}, "seebeck_coefficient_with_scattering_by_density_of_states_microvolt_per_K": {"300 K": [-156, -35, null, null], "600 K": [-238, -76, null, null], "900 K": [-288, -113, -15, null]}, "seebeck_coefficient_by_axis_microvolt_per_K": {"a": {"300 K": [-207, -69, null, null], "600 K": [-298, -128, null, null], "900 K": [-349, -175, -63, null]}, "b": {"300 K": [-208, -70, null, null], "600 K": [-299, -130, null, null], "900 K": [-353, -178, -64, null]}, "c": {"300 K": [-208, -70, null, null], "600 K": [-299, -130, null, null], "900 K": [-353, -177, -63, null]}}, "conductivity_over_relaxation_time_1e18_per_ohm_m_s": {"300 K": [0.25, 2.2, null, null], "600 K": [0.23, 2.0, null, null], "900 K": [0.21, 1.9, 13, null]}, "conductivity_over_relaxation_time_by_axis_1e18_per_ohm_m_s": {"a": {"300 K": [0.26, 2.2, null, null], "600 K": [0.23, 2.1, null, null], "900 K": [0.21, 1.9, 13, null]}, "b": {"300 K": [0.24, 2.1, null, null], "600 K": [0.22, 2.0, null, null], "900 K": [0.2, 1.8, 13, null]}, "c": {"300 K": [0.25, 2.2, null, null], "600 K": [0.23, 2.1, null, null], "900 K": [0.21, 1.9, 13, null]}}, "undoped_seebeck_coefficient_microvolt_per_K": {"600 K": -582, "900 K": -388}, "undoped_seebeck_coefficient_with_scattering_by_density_of_states_microvolt_per_K": {"600 K": -686, "900 K": -442}, "undoped_seebeck_coefficient_by_axis_microvolt_per_K": {"a": {"600 K": -481, "900 K": -341}, "b": {"600 K": -630, "900 K": -408}, "c": {"600 K": -648, "900 K": -419}}, "undoped_conductivity_over_relaxation_time_1e18_per_ohm_m_s": {"600 K": 0.0012, "900 K": 0.037}, "undoped_conductivity_over_relaxation_time_by_axis_1e18_per_ohm_m_s": {"a": {"600 K": 0.0014, "900 K": 0.039}, "b": {"600 K": 0.0012, "900 K": 0.035}, "c": {"600 K": 0.0012, "900 K": 0.037}}, "undoped_carriers_of_each_sign_per_cm3": {"600 K": 4900000000000000.0, "900 K": 1.6e+17}, "fermi_level_above_the_conduction_band_bottom_eV": {"300 K": [0.02, 0.15, null, null], "600 K": [-0.04, 0.13, null, null], "900 K": [-0.12, 0.09, 0.49, null]}, "conductivity_mass_in_electron_masses": {"300 K": [0.11, 0.13, null, null], "600 K": [0.12, 0.14, null, null], "900 K": [0.14, 0.15, 0.22, null]}, "seebeck_mass_in_electron_masses": {"300 K": [0.1, 0.11, null, null], "600 K": [0.11, 0.12, null, null], "900 K": [0.12, 0.12, 0.16, null]}, "highest_power_factor_over_relaxation_time_1e10_W_per_m_K2_s": {"300 K": 1.2, "600 K": 3.4, "900 K": 6.2}, "doping_at_that_power_factor_per_cm3": {"300 K": 3e+18, "600 K": 9e+18, "900 K": 2e+19}, "seebeck_coefficient_at_that_power_factor_microvolt_per_K": {"300 K": -137, "600 K": -134, "900 K": -131}, "gap_of_these_bands_eV": 0.85}, "ground_state": {"method": "r²SCAN", "program": "dft", "energy_above_hull_meV_per_atom": 33, "magnetic_order": "none"}, "notes_on_the_results": {"notes": ["The bands have a gap of 0.85 eV, against a gap of 0.85 eV without spin–orbit coupling.", "Within 0.3 eV of their bottom, the conduction bands have minima at Γ (one valley).", "The undoped values hang on the gap, and the coefficient above all on the assumption that electrons and holes have the same relaxation time. At 600 K they hold only for a perfect crystal, since a real one's defects can outnumber so few carriers. At 300 K the gap is too wide for the sums to give them.", "A null Seebeck coefficient at one doping is where the Fermi level would lie over 0.5 eV beyond the gap, which wasn't calculated.", "The remaining notes are on the crystal's structure and ground state.", "At its size, the gap in r²SCAN is typically 20 to 40% too narrow, by our tests, and can be under half the real one."]}, "run_times": {"this_property": ["r²SCAN+SOC single point with band energies, 4 runs (8 atoms, 168 k-points): from 7 s (bands at 25 k-points) to 18 s (bands at 40 k-points) on 16 vCPUs, summing to 49 s.", "BoltzTraP2, band interpolation and Boltzmann transport (8 atoms, 12 bands, 189 irreducible k-points): 19 s on 4 vCPUs (Intel Xeon).", "BoltzTraP2, band interpolation and search for valleys (8 atoms, 12 bands, 189 irreducible k-points): 18 s on 4 vCPUs (Intel Xeon).", "Together these used 16 vCPU-minutes."]}}